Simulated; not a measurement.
{"series": "A free film of a compound in the phase polar orthorhombic (Pca2₁) with (100) faces, 6 layers of cations thick, in a 1×2 cell, at its crystal's own lattice, bare, doped with 1 × (2 Sc for the host's cation and 1 O vacancy) in the cell", "what_changes": "the compound", "about": "These values are gathered from the members' own records, and the series may have further members that aren't given here. A pair of members is compared in the methods that have both. The methods disagree on it if two put it in opposite orders, each by more than any stated margin, and it's otherwise too close to tell if one is within that margin. Signs are counted likewise. A percentage is null where the mean size is within the margin. Agreement between methods doesn't show that they're right.", "quantities": [{"quantity": "the segregation energy from the middle to the top layer, in eV for each atom of the first-named dopant", "methods_and_checks": ["Single points, in VASP unless another code is named, on r²SCAN+rVV10 structures that the learned potential PET-MAD searched, at 0 K with static nuclei. One-shot HSE06 is HSE06's energy and levels on r²SCAN+rVV10's orbitals, without self-consistency. Each member is in the lowest form that was found to keep its phase and its dopants' depth, and their sites in those needn't be alike. r²SCAN+rVV10's segregation energies, against 4 estimated from annealed surfaces (Y in ZrO2 and Al2O3, Ca in MgO and Mg in Al2O3): 143% off on average (our mark is 50%), and 3 are too large in size; 4 of 4 have the right sign. This missed our marks. Their trends across dopants, and the solution energies, are unchecked. A search with twice the effort, from another seed, found a lower form, by over 0.05 eV a cell, in 3 of 35 of the dopants' depths that keep their phase. The largest gain was 1.05 eV a cell, or 70% of their mean solution energy."], "members": [{"member": "HfO2", "note": "Its record lists doubts. With the dopants in the middle, the bonds of a face's layer change by 0.36 Å, though the film passes our mark, so the values that count from it include that rearrangement.", "r²SCAN+rVV10": -0.698, "r²SCAN": -0.633, "PBEsol": -0.653, "LDA": -0.761, "one-shot HSE06": -0.596}, {"member": "ZrO2", "note": "Its record lists doubts. With the dopants in the second layer, the O vacancy has ended at or partly at the top face, so the values there include its own segregation. With the dopants in the middle, the bonds of a face's layer change by 0.35 Å, though the film passes our mark, so the values that count from it include that rearrangement.", "r²SCAN+rVV10": -0.548, "r²SCAN": -0.497, "PBEsol": -0.545, "LDA": -0.654, "one-shot HSE06": -0.504}, {"member": "Hf0.5Zr0.5O2", "note": "Its record lists doubts. With the dopants in the middle, the bonds of a face's layer change by 0.34 Å, though the film passes our mark, so the values that count from it include that rearrangement.", "r²SCAN+rVV10": -0.655, "r²SCAN": -0.597, "PBEsol": -0.623, "LDA": -0.707, "one-shot HSE06": -0.58}], "agreement": {"margin": 0.03, "all methods": {"on_each_member's_sign": {"agree": 3, "disagree": 0}, "on_each_pair's_order": {"agree": 2, "disagree": 0, "too_close_to_tell": 1}}, "r²SCAN against r²SCAN+rVV10": {"on_each_member's_sign": {"agree": 3, "disagree": 0}, "on_each_pair's_order": {"agree": 3, "disagree": 0}, "mean_difference": 0.058, "mean_absolute_difference_as_percent_of_the_mean_size": 9.2, "mean_absolute_difference_in_changes_between_members_as_percent_of_their_mean_size": 9.3}, "PBEsol against r²SCAN+rVV10": {"on_each_member's_sign": {"agree": 3, "disagree": 0}, "on_each_pair's_order": {"agree": 2, "disagree": 0, "too_close_to_tell": 1}, "mean_difference": 0.0267, "mean_absolute_difference_as_percent_of_the_mean_size": 4.2, "mean_absolute_difference_in_changes_between_members_as_percent_of_their_mean_size": 28.0}, "LDA against r²SCAN+rVV10": {"on_each_member's_sign": {"agree": 3, "disagree": 0}, "on_each_pair's_order": {"agree": 3, "disagree": 0}, "mean_difference": -0.0737, "mean_absolute_difference_as_percent_of_the_mean_size": 11.6, "mean_absolute_difference_in_changes_between_members_as_percent_of_their_mean_size": 36.0}, "one-shot HSE06 against r²SCAN+rVV10": {"on_each_member's_sign": {"agree": 3, "disagree": 0}, "on_each_pair's_order": {"agree": 2, "disagree": 0, "too_close_to_tell": 1}, "mean_difference": 0.0737, "mean_absolute_difference_as_percent_of_the_mean_size": 11.6, "mean_absolute_difference_in_changes_between_members_as_percent_of_their_mean_size": 38.7}}}, {"quantity": "the segregation energy from the middle to the second layer, in eV for each atom of the first-named dopant", "methods_and_checks": ["Single points, in VASP unless another code is named, on r²SCAN+rVV10 structures that the learned potential PET-MAD searched, at 0 K with static nuclei. One-shot HSE06 is HSE06's energy and levels on r²SCAN+rVV10's orbitals, without self-consistency. Each member is in the lowest form that was found to keep its phase and its dopants' depth, and their sites in those needn't be alike. r²SCAN+rVV10's segregation energies, against 4 estimated from annealed surfaces (Y in ZrO2 and Al2O3, Ca in MgO and Mg in Al2O3): 143% off on average (our mark is 50%), and 3 are too large in size; 4 of 4 have the right sign. This missed our marks. Their trends across dopants, and the solution energies, are unchecked. A search with twice the effort, from another seed, found a lower form, by over 0.05 eV a cell, in 3 of 35 of the dopants' depths that keep their phase. The largest gain was 1.05 eV a cell, or 70% of their mean solution energy."], "members": [{"member": "HfO2", "note": "Its record lists doubts. With the dopants in the middle, the bonds of a face's layer change by 0.36 Å, though the film passes our mark, so the values that count from it include that rearrangement.", "r²SCAN+rVV10": -0.154, "r²SCAN": -0.13, "PBEsol": -0.133, "LDA": -0.153, "one-shot HSE06": -0.119}, {"member": "ZrO2", "note": "Its record lists doubts. With the dopants in the second layer, the O vacancy has ended at or partly at the top face, so the values there include its own segregation. With the dopants in the middle, the bonds of a face's layer change by 0.35 Å, though the film passes our mark, so the values that count from it include that rearrangement.", "r²SCAN+rVV10": -0.168, "r²SCAN": -0.131, "PBEsol": -0.194, "LDA": -0.247, "one-shot HSE06": -0.159}, {"member": "Hf0.5Zr0.5O2", "note": "Its record lists doubts. With the dopants in the middle, the bonds of a face's layer change by 0.34 Å, though the film passes our mark, so the values that count from it include that rearrangement.", "r²SCAN+rVV10": -0.175, "r²SCAN": -0.143, "PBEsol": -0.196, "LDA": -0.233, "one-shot HSE06": -0.181}], "agreement": {"margin": 0.03, "all methods": {"on_each_member's_sign": {"agree": 3, "disagree": 0}, "on_each_pair's_order": {"agree": 0, "disagree": 0, "too_close_to_tell": 3}}, "r²SCAN against r²SCAN+rVV10": {"on_each_member's_sign": {"agree": 3, "disagree": 0}, "on_each_pair's_order": {"agree": 0, "disagree": 0, "too_close_to_tell": 3}, "mean_difference": 0.031, "mean_absolute_difference_as_percent_of_the_mean_size": 18.7, "mean_absolute_difference_in_changes_between_members_as_percent_of_their_mean_size": null}, "PBEsol against r²SCAN+rVV10": {"on_each_member's_sign": {"agree": 3, "disagree": 0}, "on_each_pair's_order": {"agree": 0, "disagree": 0, "too_close_to_tell": 3}, "mean_difference": -0.00867, "mean_absolute_difference_as_percent_of_the_mean_size": 13.7, "mean_absolute_difference_in_changes_between_members_as_percent_of_their_mean_size": null}, "LDA against r²SCAN+rVV10": {"on_each_member's_sign": {"agree": 3, "disagree": 0}, "on_each_pair's_order": {"agree": 0, "disagree": 0, "too_close_to_tell": 3}, "mean_difference": -0.0453, "mean_absolute_difference_as_percent_of_the_mean_size": 27.8, "mean_absolute_difference_in_changes_between_members_as_percent_of_their_mean_size": null}, "one-shot HSE06 against r²SCAN+rVV10": {"on_each_member's_sign": {"agree": 3, "disagree": 0}, "on_each_pair's_order": {"agree": 0, "disagree": 0, "too_close_to_tell": 3}, "mean_difference": 0.0127, "mean_absolute_difference_as_percent_of_the_mean_size": 10.1, "mean_absolute_difference_in_changes_between_members_as_percent_of_their_mean_size": null}}}, {"quantity": "the segregation energy from the second to the top layer, in eV for each atom of the first-named dopant", "methods_and_checks": ["Single points, in VASP unless another code is named, on r²SCAN+rVV10 structures that the learned potential PET-MAD searched, at 0 K with static nuclei. One-shot HSE06 is HSE06's energy and levels on r²SCAN+rVV10's orbitals, without self-consistency. Each member is in the lowest form that was found to keep its phase and its dopants' depth, and their sites in those needn't be alike. r²SCAN+rVV10's segregation energies, against 4 estimated from annealed surfaces (Y in ZrO2 and Al2O3, Ca in MgO and Mg in Al2O3): 143% off on average (our mark is 50%), and 3 are too large in size; 4 of 4 have the right sign. This missed our marks. Their trends across dopants, and the solution energies, are unchecked. A search with twice the effort, from another seed, found a lower form, by over 0.05 eV a cell, in 3 of 35 of the dopants' depths that keep their phase. The largest gain was 1.05 eV a cell, or 70% of their mean solution energy."], "members": [{"member": "HfO2", "note": "Its record lists doubts. With the dopants in the middle, the bonds of a face's layer change by 0.36 Å, though the film passes our mark, so the values that count from it include that rearrangement.", "r²SCAN+rVV10": -0.544, "r²SCAN": -0.503, "PBEsol": -0.521, "LDA": -0.608, "one-shot HSE06": -0.477}, {"member": "ZrO2", "note": "Its record lists doubts. With the dopants in the second layer, the O vacancy has ended at or partly at the top face, so the values there include its own segregation. With the dopants in the middle, the bonds of a face's layer change by 0.35 Å, though the film passes our mark, so the values that count from it include that rearrangement.", "r²SCAN+rVV10": -0.38, "r²SCAN": -0.367, "PBEsol": -0.351, "LDA": -0.407, "one-shot HSE06": -0.346}, {"member": "Hf0.5Zr0.5O2", "note": "Its record lists doubts. With the dopants in the middle, the bonds of a face's layer change by 0.34 Å, though the film passes our mark, so the values that count from it include that rearrangement.", "r²SCAN+rVV10": -0.48, "r²SCAN": -0.454, "PBEsol": -0.426, "LDA": -0.474, "one-shot HSE06": -0.399}], "agreement": {"margin": 0.03, "all methods": {"on_each_member's_sign": {"agree": 3, "disagree": 0}, "on_each_pair's_order": {"agree": 3, "disagree": 0}}, "r²SCAN against r²SCAN+rVV10": {"on_each_member's_sign": {"agree": 3, "disagree": 0}, "on_each_pair's_order": {"agree": 3, "disagree": 0}, "mean_difference": 0.0267, "mean_absolute_difference_as_percent_of_the_mean_size": 5.7, "mean_absolute_difference_in_changes_between_members_as_percent_of_their_mean_size": 17.1}, "PBEsol against r²SCAN+rVV10": {"on_each_member's_sign": {"agree": 3, "disagree": 0}, "on_each_pair's_order": {"agree": 3, "disagree": 0}, "mean_difference": 0.0353, "mean_absolute_difference_as_percent_of_the_mean_size": 7.5, "mean_absolute_difference_in_changes_between_members_as_percent_of_their_mean_size": 18.9}, "LDA against r²SCAN+rVV10": {"on_each_member's_sign": {"agree": 3, "disagree": 0}, "on_each_pair's_order": {"agree": 3, "disagree": 0}, "mean_difference": -0.0283, "mean_absolute_difference_as_percent_of_the_mean_size": 6.9, "mean_absolute_difference_in_changes_between_members_as_percent_of_their_mean_size": 42.7}, "one-shot HSE06 against r²SCAN+rVV10": {"on_each_member's_sign": {"agree": 3, "disagree": 0}, "on_each_pair's_order": {"agree": 3, "disagree": 0}, "mean_difference": 0.0607, "mean_absolute_difference_as_percent_of_the_mean_size": 13.0, "mean_absolute_difference_in_changes_between_members_as_percent_of_their_mean_size": 28.7}}}, {"quantity": "the solution energy in the middle, against the dopants' and the host's own compounds, in eV for each atom of the first-named dopant", "methods_and_checks": ["Single points, in VASP unless another code is named, on r²SCAN+rVV10 structures that the learned potential PET-MAD searched, at 0 K with static nuclei. One-shot HSE06 is HSE06's energy and levels on r²SCAN+rVV10's orbitals, without self-consistency. Each member is in the lowest form that was found to keep its phase and its dopants' depth, and their sites in those needn't be alike. r²SCAN+rVV10's segregation energies, against 4 estimated from annealed surfaces (Y in ZrO2 and Al2O3, Ca in MgO and Mg in Al2O3): 143% off on average (our mark is 50%), and 3 are too large in size; 4 of 4 have the right sign. This missed our marks. Their trends across dopants, and the solution energies, are unchecked. A search with twice the effort, from another seed, found a lower form, by over 0.05 eV a cell, in 3 of 35 of the dopants' depths that keep their phase. The largest gain was 1.05 eV a cell, or 70% of their mean solution energy."], "members": [{"member": "HfO2", "note": "Its record lists doubts. With the dopants in the middle, the bonds of a face's layer change by 0.36 Å, though the film passes our mark, so the values that count from it include that rearrangement.", "r²SCAN+rVV10": 0.655, "r²SCAN": 0.623, "PBEsol": 0.556, "LDA": 0.557, "one-shot HSE06": 0.602}, {"member": "ZrO2", "note": "Its record lists doubts. With the dopants in the second layer, the O vacancy has ended at or partly at the top face, so the values there include its own segregation. With the dopants in the middle, the bonds of a face's layer change by 0.35 Å, though the film passes our mark, so the values that count from it include that rearrangement.", "r²SCAN+rVV10": 0.616, "r²SCAN": 0.586, "PBEsol": 0.505, "LDA": 0.515, "one-shot HSE06": 0.558}, {"member": "Hf0.5Zr0.5O2", "note": "Its record lists doubts. With the dopants in the middle, the bonds of a face's layer change by 0.34 Å, though the film passes our mark, so the values that count from it include that rearrangement.", "r²SCAN+rVV10": 0.61, "r²SCAN": 0.585, "PBEsol": 0.511, "LDA": 0.505, "one-shot HSE06": 0.574}], "agreement": {"margin": 0.03, "all methods": {"on_each_member's_sign": {"agree": 3, "disagree": 0}, "on_each_pair's_order": {"agree": 1, "disagree": 0, "too_close_to_tell": 2}}, "r²SCAN against r²SCAN+rVV10": {"on_each_member's_sign": {"agree": 3, "disagree": 0}, "on_each_pair's_order": {"agree": 2, "disagree": 0, "too_close_to_tell": 1}, "mean_difference": -0.029, "mean_absolute_difference_as_percent_of_the_mean_size": 4.6, "mean_absolute_difference_in_changes_between_members_as_percent_of_their_mean_size": 15.6}, "PBEsol against r²SCAN+rVV10": {"on_each_member's_sign": {"agree": 3, "disagree": 0}, "on_each_pair's_order": {"agree": 2, "disagree": 0, "too_close_to_tell": 1}, "mean_difference": -0.103, "mean_absolute_difference_as_percent_of_the_mean_size": 16.4, "mean_absolute_difference_in_changes_between_members_as_percent_of_their_mean_size": 26.7}, "LDA against r²SCAN+rVV10": {"on_each_member's_sign": {"agree": 3, "disagree": 0}, "on_each_pair's_order": {"agree": 2, "disagree": 0, "too_close_to_tell": 1}, "mean_difference": -0.101, "mean_absolute_difference_as_percent_of_the_mean_size": 16.2, "mean_absolute_difference_in_changes_between_members_as_percent_of_their_mean_size": 15.6}, "one-shot HSE06 against r²SCAN+rVV10": {"on_each_member's_sign": {"agree": 3, "disagree": 0}, "on_each_pair's_order": {"agree": 1, "disagree": 0, "too_close_to_tell": 2}, "mean_difference": -0.049, "mean_absolute_difference_as_percent_of_the_mean_size": 7.8, "mean_absolute_difference_in_changes_between_members_as_percent_of_their_mean_size": 48.9}}}, {"quantity": "the solution energy in the top layer, against the dopants' and the host's own compounds, in eV for each atom of the first-named dopant", "methods_and_checks": ["Single points, in VASP unless another code is named, on r²SCAN+rVV10 structures that the learned potential PET-MAD searched, at 0 K with static nuclei. One-shot HSE06 is HSE06's energy and levels on r²SCAN+rVV10's orbitals, without self-consistency. Each member is in the lowest form that was found to keep its phase and its dopants' depth, and their sites in those needn't be alike. r²SCAN+rVV10's segregation energies, against 4 estimated from annealed surfaces (Y in ZrO2 and Al2O3, Ca in MgO and Mg in Al2O3): 143% off on average (our mark is 50%), and 3 are too large in size; 4 of 4 have the right sign. This missed our marks. Their trends across dopants, and the solution energies, are unchecked. A search with twice the effort, from another seed, found a lower form, by over 0.05 eV a cell, in 3 of 35 of the dopants' depths that keep their phase. The largest gain was 1.05 eV a cell, or 70% of their mean solution energy."], "members": [{"member": "HfO2", "note": "Its record lists doubts. With the dopants in the middle, the bonds of a face's layer change by 0.36 Å, though the film passes our mark, so the values that count from it include that rearrangement.", "r²SCAN+rVV10": -0.043, "r²SCAN": -0.01, "PBEsol": -0.098, "LDA": -0.203, "one-shot HSE06": 0.005}, {"member": "ZrO2", "note": "Its record lists doubts. With the dopants in the second layer, the O vacancy has ended at or partly at the top face, so the values there include its own segregation. With the dopants in the middle, the bonds of a face's layer change by 0.35 Å, though the film passes our mark, so the values that count from it include that rearrangement.", "r²SCAN+rVV10": 0.068, "r²SCAN": 0.089, "PBEsol": -0.04, "LDA": -0.139, "one-shot HSE06": 0.054}, {"member": "Hf0.5Zr0.5O2", "note": "Its record lists doubts. With the dopants in the middle, the bonds of a face's layer change by 0.34 Å, though the film passes our mark, so the values that count from it include that rearrangement.", "r²SCAN+rVV10": -0.044, "r²SCAN": -0.011, "PBEsol": -0.112, "LDA": -0.202, "one-shot HSE06": -0.006}], "agreement": {"margin": 0.03, "all methods": {"on_each_member's_sign": {"agree": 0, "disagree": 1, "too_close_to_tell": 2}, "on_each_pair's_order": {"agree": 2, "disagree": 0, "too_close_to_tell": 1}}, "r²SCAN against r²SCAN+rVV10": {"on_each_member's_sign": {"agree": 1, "disagree": 0, "too_close_to_tell": 2}, "on_each_pair's_order": {"agree": 2, "disagree": 0, "too_close_to_tell": 1}, "mean_difference": 0.029, "mean_absolute_difference_as_percent_of_the_mean_size": 56.1, "mean_absolute_difference_in_changes_between_members_as_percent_of_their_mean_size": 10.7}, "PBEsol against r²SCAN+rVV10": {"on_each_member's_sign": {"agree": 2, "disagree": 1}, "on_each_pair's_order": {"agree": 2, "disagree": 0, "too_close_to_tell": 1}, "mean_difference": -0.077, "mean_absolute_difference_as_percent_of_the_mean_size": 149.0, "mean_absolute_difference_in_changes_between_members_as_percent_of_their_mean_size": 47.3}, "LDA against r²SCAN+rVV10": {"on_each_member's_sign": {"agree": 2, "disagree": 1}, "on_each_pair's_order": {"agree": 2, "disagree": 0, "too_close_to_tell": 1}, "mean_difference": -0.175, "mean_absolute_difference_as_percent_of_the_mean_size": 338.7, "mean_absolute_difference_in_changes_between_members_as_percent_of_their_mean_size": 43.7}, "one-shot HSE06 against r²SCAN+rVV10": {"on_each_member's_sign": {"agree": 1, "disagree": 0, "too_close_to_tell": 2}, "on_each_pair's_order": {"agree": 2, "disagree": 0, "too_close_to_tell": 1}, "mean_difference": 0.024, "mean_absolute_difference_as_percent_of_the_mean_size": 64.5, "mean_absolute_difference_in_changes_between_members_as_percent_of_their_mean_size": 55.4}}}, {"quantity": "the change in the top's vacuum level over the bottom's, with the dopants in the top layer, in eV", "methods_and_checks": ["Single points, in VASP unless another code is named, on r²SCAN+rVV10 structures that the learned potential PET-MAD searched, at 0 K with static nuclei. One-shot HSE06 is HSE06's energy and levels on r²SCAN+rVV10's orbitals, without self-consistency. Each member is in the lowest form that was found to keep its phase and its dopants' depth, and their sites in those needn't be alike. It hasn't been checked against measurements. A search with twice the effort, from another seed, found a lower form, by over 0.05 eV a cell, in 3 of 35 of the dopants' depths that keep their phase. The largest gain was 1.05 eV a cell, or 70% of their mean solution energy. A doped film often has several nearly tied forms, and which is lowest can change the vacuum's step by 1 eV, or as much as its whole size."], "members": [{"member": "HfO2", "note": "Its record lists doubts. With the dopants in the middle, the bonds of a face's layer change by 0.36 Å, though the film passes our mark, so the values that count from it include that rearrangement.", "r²SCAN+rVV10": -0.43, "r²SCAN": -0.43, "PBEsol": -0.43, "LDA": -0.42}, {"member": "ZrO2", "note": "Its record lists doubts. With the dopants in the second layer, the O vacancy has ended at or partly at the top face, so the values there include its own segregation. With the dopants in the middle, the bonds of a face's layer change by 0.35 Å, though the film passes our mark, so the values that count from it include that rearrangement.", "r²SCAN+rVV10": -0.27, "r²SCAN": -0.28, "PBEsol": -0.28, "LDA": -0.27}, {"member": "Hf0.5Zr0.5O2", "note": "Its record lists doubts. With the dopants in the middle, the bonds of a face's layer change by 0.34 Å, though the film passes our mark, so the values that count from it include that rearrangement.", "r²SCAN+rVV10": -0.42, "r²SCAN": -0.43, "PBEsol": -0.42, "LDA": -0.41}], "agreement": {"margin": 0.05, "all methods": {"on_each_member's_sign": {"agree": 3, "disagree": 0}, "on_each_pair's_order": {"agree": 2, "disagree": 0, "too_close_to_tell": 1}}, "r²SCAN against r²SCAN+rVV10": {"on_each_member's_sign": {"agree": 3, "disagree": 0}, "on_each_pair's_order": {"agree": 2, "disagree": 0, "too_close_to_tell": 1}, "mean_difference": -0.00667, "mean_absolute_difference_as_percent_of_the_mean_size": 1.8, "mean_absolute_difference_in_changes_between_members_as_percent_of_their_mean_size": 6.3}, "PBEsol against r²SCAN+rVV10": {"on_each_member's_sign": {"agree": 3, "disagree": 0}, "on_each_pair's_order": {"agree": 2, "disagree": 0, "too_close_to_tell": 1}, "mean_difference": -0.00333, "mean_absolute_difference_as_percent_of_the_mean_size": 0.9, "mean_absolute_difference_in_changes_between_members_as_percent_of_their_mean_size": 6.3}, "LDA against r²SCAN+rVV10": {"on_each_member's_sign": {"agree": 3, "disagree": 0}, "on_each_pair's_order": {"agree": 2, "disagree": 0, "too_close_to_tell": 1}, "mean_difference": 0.00667, "mean_absolute_difference_as_percent_of_the_mean_size": 1.8, "mean_absolute_difference_in_changes_between_members_as_percent_of_their_mean_size": 6.3}}}]}